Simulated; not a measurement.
{"formula": "CdGaAsS", "space_group": "R3m", "property": "large polarons", "method": {"name": "r²SCAN, by Fröhlich's model and Feynman's solution of it, from the band masses, the Born charges and the vibrations at Γ", "program": "dft", "known_error": "In our tests on six simple semiconductors and halides, the electrons' coupling lay within 20% of the value that follows from measurements in five (listed by Devreese, arXiv:cond-mat/0004497) and was half of it in CuCl (whose measured phonon we took from memory), and holes, edges of d or f bands and compounds of Pb, Bi or Po weren't tested."}, "notes": ["Spin–orbit coupling is left out. Where the edge is made of the p, d or f levels of As, it can change a mass severalfold, and the other values change with the mass.", "Masses are in electron masses, at the polar phonons' energy from each band edge, and α is the Fröhlich coupling. The model leaves out short-range forces, which can trap a carrier whatever its α."], "caution": "Some of these results are doubtful; see the notes after them.", "values": {"electron_frohlich_coupling": 0.177, "electron_polaron_binding_meV": 6.3, "electron_polaron_mass_m_e": 0.078, "hole_frohlich_coupling": 0.411, "hole_polaron_binding_meV": 15, "hole_polaron_mass_m_e": 0.48, "mean_longitudinal_polar_phonon_meV": 35}, "structure": {"cell": {"a": 4.05, "c": 20.212}, "sites": [["Cd", "3a", 0, 0, 0], ["Ga", "3a", 0, 0, 0.4996], ["As", "3a", 0, 0, 0.8709], ["S", "3a", 0, 0, 0.3844]], "relaxed_in": "r²SCAN", "starting_structure": "a calculated one, made by putting other elements into a structure from the Materials Project or the Crystallography Open Database and relaxing it with the learned potential PET-OMat"}, "ground_state": {"method": "r²SCAN", "program": "dft", "energy_above_hull_meV_per_atom": 12, "magnetic_order": "none"}, "notes_on_the_results": {"notes": ["ε∞ is 8.44 and ε₀ is 11.6, and 1/ε∞ − 1/ε₀, as a mean over directions, is 0.0321. The longitudinal polar modes that screen most lie between 30 and 43 meV.", "Electrons, at Γ: the conductivity mass is 0.075, and α uses ⟨√m⟩² = 0.077. Summed over the polar modes, α is 0.18, and with a mean phonon of 35 meV the length √(ħ/2mω) is 37.5 Å. The polaron is bound by 6.3 meV, and its mass is 0.078.", "Holes, at Γ: the conductivity mass is 0.45, and α uses ⟨√m⟩² = 0.40, over 2 bands. Summed over the polar modes, α is 0.41, and with a mean phonon of 36 meV the length √(ħ/2mω) is 16.3 Å. The polaron is bound by 14.7 meV, and its mass is 0.48. With the band's anisotropy, the coupling is taken to add to the polaron's mass as α = 0.47 would in a round band. By direction and band, the masses run from about 0.058 to 2.8 or more, so one mass stands for them only roughly.", "With so narrow a calculated gap, ε∞ and a light band's mass can be far off, and the polarons' values with them.", "The remaining notes are on the crystal's structure and ground state.", "At its size, the gap in r²SCAN is typically 20 to 40% too narrow, by our tests, and can be under half the real one."]}, "run_times": {"this_property": ["r²SCAN DFPT Γ-point phonons, permittivity and Born charges with their ground state (4 atoms, 256 k-points, 256-point k-mesh for the density and further k-points of its own for the field's response): 25 s on 16 vCPUs (AMD EPYC).", "r²SCAN single point with band energies (4 atoms, 256 k-points, bands at 56 k-points): 9 s on 4 vCPUs (Intel Xeon).", "Together these used 7.3 vCPU-minutes."]}}